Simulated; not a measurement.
{"formula": "AgCrS2", "space_group": "R3m", "property": "Raman spectrum", "method": {"name": "harmonic modes at Γ, from force constants by displacements in r²SCAN", "program": "The DFT code, with our own scripts for the modes and their symmetries", "known_error": "In our tests on 11 magnets with a gap, ten of them with a U, half of 62 measured Raman lines were met within 1.2%, and nine in ten within 3.8%."}, "notes": ["Only a few kinds of bond are examined in naming a mode's motion, so it may also stretch others.", "The lines' areas aren't calculated.", "Scattering by magnons is left out.", "Wavevectors q are in the reciprocal axes of the conventional cell.", "The remaining notes are on the crystal's structure and ground state.", "A real form can lie above another if it is made at high pressure or temperature. DFT can also misrank two forms, as r²SCAN puts rutile above anatase, and hcp Co above bcc.", "r²SCAN can choose the wrong magnetic order, or give one to a crystal that really has none."], "caution": "Some of these results are doubtful; see the notes after them.", "values": {"lines_allowed_by_symmetry": 6, "strongest_line_cm-1": null, "strongest_line_percent_of_area": null, "strongest_line_efficiency_1e-9_per_cm_per_sr": null, "total_efficiency_1e-9_per_cm_per_sr": null, "lines": [{"frequency_cm-1": 32, "symmetry": "E", "kinetic_energy_and_motion": "Ag 52%, S 25%, Cr 24%"}, {"frequency_cm-1": 185, "symmetry": "A1", "kinetic_energy_and_motion": "Ag 50%, Cr 28%, S 22%; stretches Ag–S"}, {"frequency_cm-1": 245, "symmetry": "E", "kinetic_energy_and_motion": "S 97%"}, {"frequency_cm-1": 314, "symmetry": "A1", "kinetic_energy_and_motion": "S 76%, Cr 23%; stretches Cr–S and Ag–S"}, {"frequency_cm-1": 316, "symmetry": "E", "kinetic_energy_and_motion": "Cr 50%, S 50%; stretches Cr–S"}, {"frequency_cm-1": 385, "symmetry": "A1", "kinetic_energy_and_motion": "S 73%, Cr 25%; stretches Cr–S and Ag–S"}], "optical_modes_by_where_symmetry_allows_them": {"Raman and infrared": "3A1 + 3E"}}, "structure": {"cell": {"a": 3.529, "c": 20.387}, "sites": [["Ag", "3a", 0, 0, 0], ["Cr", "3a", 0, 0, 0.1537], ["S", "3a", 0, 0, 0.4206], ["S", "3a", 0, 0, 0.8816]], "relaxed_in": "r²SCAN", "starting_structure": "a measured one from the Crystallography Open Database"}, "ground_state": {"method": "r²SCAN", "program": "dft", "energy_above_hull_meV_per_atom": 13, "magnetic_order": "antiferromagnetic"}, "notes_on_the_results": {"notes": ["With the k-points that this response needs, the cell is over our size limit.", "Its harmonic spectrum, by frozen waves, has a mode of 13i cm⁻¹ at q = (1/4, 1/4, 3/2), so the crystal may distort at 0 K, and all of this is for the undistorted structure.", "The remaining notes are on the crystal's structure and ground state.", "The crystal lies 13 meV per atom above another structure of this formula, one built by analogy with a form of AuCrS₂, in space group R-3m.", "Without a U, the gap in r²SCAN of a compound with moments on an open d shell can be several times too narrow."]}, "run_times": {"this_property": ["r²SCAN finite-difference Γ-point phonons with their ground state (8 atoms, 121 k-points, spin-polarised): 3.3 min on 16 vCPUs (AMD EPYC).", "PBEsol single point (8 atoms, 100 k-points, spin-polarised): 6 s on 4 vCPUs (AMD EPYC).", "PBEsol DFPT Raman tensors and χ⁽²⁾ with their ground state, out of memory (8 atoms, 100 k-points, 2,880-point non-uniform k-mesh for the field's response in a reduced basis, spin-polarised): 16 min on 32 vCPUs (AMD EPYC).", "Together these used 9.6 vCPU-hours."]}}